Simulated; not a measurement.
{"step": "H2* + F* → HF* + H*", "face": "RhAl(110)", "about": "Part of a network of reactions for the thermal atomic layer deposition of RhAl on itself. The slab was cut from the crystal at rev-vdW-DF2's lattice (a = 2.990 Å), and is 6.4 Å thick, with its lowest 50% of atoms held and Al and Rh outermost. In rev-vdW-DF2 it had the lowest surface energy of 8 endings of 5 low-index faces that aren't polar, each in its smallest cell, at chemical potentials midway between those of the film's equilibria with its two neighbouring solids. In rev-vdW-DF2's tests of this slab with Cl, CO and an adatom, a finer k-mesh than the energies' moved an energy of adsorption by up to 0.04 eV (2.3%), a wider cell (where the site was the same) by 0.009 eV (0.5%), and more held layers by 0.06 eV (3.7%), where the percentages are of those energies' mean size.", "method": "Plane-wave PAW DFT in our DFT code. rev-vdW-DF2 made the structures and vibrations, from starts that learned potentials proposed, and r²SCAN+rVV10, optB88-vdW and RPBE are single points on those structures. optB88-vdW is close kin to rev-vdW-DF2, so their agreement shows little, and RPBE has no dispersion, so it binds large fragments too weakly. A star marks what is adsorbed. Each fragment is alone in its cell on a clean face, where a film that grows is crowded and rough. Energies are electronic, with no zero-point energy unless they say so. The slab is Al32Rh32, with its lowest 32 atoms held, in a cell of 1.01 nm² by 22.5 Å, with a dipole correction. Its k-mesh is 2×2 shifted for structures and 3×3 for energies, which are extrapolated from a Gaussian smearing of 0.2 eV. Each energy had a search for lower electronic states. rev-vdW-DF2's also tested for a magnet, and the other methods have spin only where it found one. Wavenumbers are with the slab held still, so by the reduced mass the stretch of a bond to one of its atoms is too low, by up to about half where that atom is much the lighter. Reactants and products are each at their lowest found, and apart, from runs that aren't among those timed here. For a metal complex that any cycle doses, a whole silane, H2, O2, O3 and N2O, that is only among the forms in which it lands from the gas. Atoms count as bonded within 1.22 times the sum of their covalent radii plus 0.1 Å, and hollows of different stacking aren't told apart.", "search": "The learned potential PET-MAD began 18 scans and 40 guesses with the bonds half made, and refined the lowest, which it also tried at 24 other places. Another learned potential climbed from 32 copies of the lowest tops. DFT tried 2 of the lowest paths, and a lower one may exist. Moves between sites and conformers are taken to be faster than the step. One calculator jumped between all these structures, which is the likely cause of any warning on its trajectory's energy.", "known_errors": ["Against 15 barriers of small molecules on Ru, Rh, Ir and NiAl, derived from measurements (three are those of functionals that match molecular beams, one of them RPBE), the mean absolute error was 0.41 eV (46% of the mean size) in rev-vdW-DF2, 0.50 (55%) in r²SCAN+rVV10, 0.35 (39%) in optB88-vdW and 0.16 (18%) in RPBE. On average rev-vdW-DF2 put the 7 from the gas 0.56 eV (77%) too low, the 5 splittings on the surface 0.29 eV (31%) too low and the 3 recombinations 0.28 eV (22%) too high. In rev-vdW-DF2, 29 differences between them of over 0.2 eV (0.87 on average) were 58% off, and 86% had the right sign. So rev-vdW-DF2 missed our pass mark (0.2 eV and 25%, with differences under 50% off and 85% right in sign). RPBE met it. Trends between faces are barely tested. No measured case had a halogen, a precursor or a large ligand, or was on Mo or a silicide.", "A random 162 steps were searched again on PET-MAD alone, about three times as hard and from another seed. In rev-vdW-DF2 its top was over 0.1 eV lower (about 14% of a typical barrier) in 24, and that much higher in 11. Only 10 of the lower ones were converged saddles that lead to the products, and those were at most 0.5 eV lower.", "As a test of the program alone, VASP made r²SCAN+rVV10 single points on the same structures for 1099 steps of smaller fragments without spin. Its barriers differed from our DFT code's by a mean 0.004 eV (0.6% of their mean size), and by at most 0.03."], "outcome": "The top is a saddle that was converged on DFT's forces, with a negative curvature along its mode. DFT relaxations from its two sides gave the structures before and after it. Those could stop at 0.05 eV/Å, so either may be a shelf and no true minimum.", "top_above_the_reactants_eV": {"rev-vdW-DF2": 0.66, "r²SCAN+rVV10": 0.76, "optB88-vdW": 0.74, "RPBE": 0.64, "range": "0.12 eV, 17% of their mean size (0.10 eV without RPBE)"}, "reaction_energy_eV": {"rev-vdW-DF2": 0.61, "r²SCAN+rVV10": 0.73, "optB88-vdW": 0.69, "RPBE": 0.46, "range": "0.27 eV, 43% of their mean size (0.12 eV without RPBE)", "signs": "agree"}, "rates": {"about": "By transition-state theory, at kT/h over the highest in free energy of the top and the two sides, with no tunnelling, diffusion or count of equivalent paths. Where two fragments meet, a constant is per site, and is to be multiplied by both coverages. The adsorbate's atoms vibrate harmonically on a rigid slab, with imaginary modes and those under 50 cm⁻¹ raised to that, which understates the entropy of what is loosely bound.", "°C": [200, 300, 400], "forward": {"rev-vdW-DF2_zero_point_change_to_the_top_eV": 0.0, "rev-vdW-DF2_prefactor_over_the_top_at_300_°C_per_s": "4.4e+12", "log10_rate_constant_per_s": {"rev-vdW-DF2": [5.5, 6.8, 7.7], "r²SCAN+rVV10": [4.5, 6.0, 7.0], "optB88-vdW": [4.7, 6.1, 7.1], "RPBE": [5.9, 7.1, 7.9], "range": [1.4, 1.1, 0.9], "range_without_RPBE": [1.0, 0.8, 0.7]}}, "backward": {"rev-vdW-DF2_zero_point_change_to_the_top_eV": -0.02, "rev-vdW-DF2_prefactor_over_the_top_at_300_°C_per_s": "1.2e+12", "log10_rate_constant_per_s": {"rev-vdW-DF2": [11.7, 11.8, 11.8], "r²SCAN+rVV10": [12.0, 12.0, 12.0], "optB88-vdW": [11.7, 11.8, 11.8], "RPBE": [10.3, 10.6, 10.9], "range": [1.7, 1.4, 1.1], "range_without_RPBE": [0.3, 0.2, 0.2]}}}, "in_rev-vdW-DF2": {"apart": {"H2*": "H to 1 Rh (×2)", "F*": "F to 1 Al", "HF*": "no bond to the slab", "H*": "H to 1 Al and 2 Rh"}, "along_the_path": {"before": {"eV_against_the_top_on_the_structures_mesh": -0.76, "parting_H1–H2_Å": 0.91, "forming_H1–F3_Å": 2.52, "bonded": "H to 1 Rh (×2); F to 1 Al"}, "top": {"eV_against_the_top_on_the_structures_mesh": 0.0, "parting_H1–H2_Å": 1.94, "forming_H1–F3_Å": 0.98, "bonded": "H to 1 Rh; F to 1 Al"}, "after": {"eV_against_the_top_on_the_structures_mesh": -0.05, "parting_H1–H2_Å": 2.61, "forming_H1–F3_Å": 0.98, "bonded": "H to 2 Rh; F to 1 Al"}}, "at_the_top": {"bonds_to_the_slab_Å": {"H2–Rh(s)": [1.69], "F3–Al(s)": [2.21]}, "own_bonds_Å": {"H1–F3": 0.98}, "bader_charge_e": -0.46, "bader_charges_e": {"H1": 0.64, "H2": -0.3, "F3": -0.8}, "work_function_eV": {"clean": 5.05, "with_it": 5.05}, "d_band_centre_of_the_bonded_atoms_when_clean_eV": -1.61, "largest_move_of_a_slab_atom_Å": 0.11, "wavenumbers_cm-1": "301i 79 112 131 405 444 712 1554 2925", "structure_Å": "H1 0.00 0.00 1.94; H2 -0.71 -1.62 1.16; F3 -0.33 0.88 2.24; Rh(s) 0.27 -1.16 -0.13; Al(s) -0.60 1.38 0.11"}}, "run_times": ["a search for a fragment's poses with the learned potential PET-MAD (66 atoms): 281 s on 16 vCPUs (Intel Xeon).", "a search for a step's saddles with the learned potential PET-MAD (67 atoms): 1,144 s on 16 vCPUs (Intel Xeon).", "rev-vdW-DF2 search for a saddle and its ends in our DFT code, with the learned potential PET-MAD choosing the steps (67 atoms): 461 s on 16 vCPUs (Intel Xeon).", "rev-vdW-DF2 relaxation of a slab in our DFT code (64 atoms): 21 s on 16 vCPUs (AMD EPYC).", "rev-vdW-DF2 single point on a slab in our DFT code, with a search for lower electronic states, 3 runs (64 to 67 atoms): 12 to 498 s each on 16 vCPUs (AMD EPYC, Intel Xeon).", "r²SCAN+rVV10 single point on a slab in our DFT code, with a search for lower electronic states, 2 runs (64 to 67 atoms): 55 to 77 s each on 16 vCPUs (AMD EPYC).", "optB88-vdW single point on a slab in our DFT code, with a search for lower electronic states, 2 runs (64 to 67 atoms): 19 to 29 s each on 16 vCPUs (AMD EPYC).", "RPBE single point on a slab in our DFT code, with a search for lower electronic states, 2 runs (64 to 67 atoms): 16 to 23 s each on 16 vCPUs (AMD EPYC).", "searches for saddles and their ends with a learned potential, and not DFT (67 atoms): 36 s on one shared H100.", "rev-vdW-DF2 force constants of an adsorbate by finite differences in our DFT code (67 atoms): 437 s on 16 vCPUs (Intel Xeon)."]}